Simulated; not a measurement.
{"formula": "Pb7SnTe8", "space_group": "Fm-3m", "property": "dielectric response", "method": {"name": "r²SCAN perturbation theory for the field, and r²SCAN+rVV10 finite displacements for the vibrations, at 0 K", "program": "dft", "known_error": "In our tests of r²SCAN on salts of Pb or Bi, without spin–orbit coupling, the electronic permittivity was typically 26% too low where it was over 10 (6 crystals)."}, "notes": ["The indices and the reflectance, at normal incidence, hold well below the gap and above the vibrations, and the polarisability is by Clausius and Mossotti's relation.", "Tensors have x along a and y in the plane of a and b, and a Born tensor is that of the atom at its site's listed position, with a row for each direction of the field. An element's sites are numbered in the structure's order.", "The listed frequencies are harmonic, at Γ and transverse, with each degenerate set given once. Stability away from Γ wasn't calculated.", "The remaining notes are on the crystal's structure and ground state.", "Without spin–orbit coupling, the gap in r²SCAN+rVV10 of a compound of Pb, Bi or Po can be far wider than the real one, as it is in PbTe and Bi₂Te₃.", "With spin–orbit coupling a gap in r²SCAN+rVV10 is usually too narrow, so it needn't be nearer the real one than the gap without."], "caution": "Some of these results are doubtful; see the notes after them.", "values": {"static_permittivity": null, "electronic_permittivity": 25.5, "ionic_permittivity": null, "refractive_index": 5.05, "principal_refractive_indices": [5.047, 5.047, 5.047], "birefringence": 0.0, "reflectance_below_the_gap": 0.448, "electronic_polarisability_Å3_per_formula_unit": 115, "static_permittivity_tensor": null, "electronic_permittivity_tensor": [[25.5, 0, 0], [0, 25.5, 0], [0, 0, 25.5]], "born_charges_e": [{"site": "Pb1", "mean": 6.4}, {"site": "Pb2", "mean": 5.82, "tensor": [[5.81, 0, 0], [0, 5.83, -0.32], [0, -0.32, 5.83]]}, {"site": "Sn", "mean": 6.38}, {"site": "Te1", "mean": -5.83}, {"site": "Te2", "mean": -6.01, "tensor": [[-6.37, 0, 0], [0, -5.82, 0], [0, 0, -5.82]]}], "infrared_active_frequencies_cm-1": [17, 29, 36, 58, 63, 79, 99], "permittivity_that_each_adds": null, "other_optical_frequencies_cm-1": [25, 56, 56, 71, 93, 93, 100, 100, 103, 111], "highest_polar_longitudinal_frequency_cm-1": 120}, "structure": {"cell": {"a": 12.943}, "sites": [["Pb", "4a", 0, 0, 0], ["Pb", "24d", 0, 0.25, 0.25], ["Sn", "4b", 0.5, 0.5, 0.5], ["Te", "8c", 0.25, 0.25, 0.25], ["Te", "24e", 0.2527, 0, 0]], "relaxed_in": "r²SCAN+rVV10", "starting_structure": "an ordered model of a disordered alloy, made by putting other elements into a structure from the Materials Project or the Crystallography Open Database and relaxing it with the learned potential PET-OMat"}, "ground_state": {"method": "r²SCAN+rVV10", "program": "dft", "energy_above_hull_meV_per_atom": 2, "magnetic_order": "none"}, "notes_on_the_results": {"notes": ["The least direct gap is only 0.59 eV in r²SCAN, whose gaps are usually too narrow, and spin–orbit coupling is left out, so the electronic permittivity and the figures that follow from it may be far off.", "The static permittivity is too unsure to count as a result. A polar vibration, at 17 cm⁻¹, is too near zero to tell whether the crystal would distort, since for such a vibration a real frequency under 20 cm⁻¹ can't be told from an imaginary one. As calculated, the static permittivity would be 851. The polar vibrations' mean frequency, weighted by what each adds and taken over inverse squares, is only roughly 18 cm⁻¹.", "The lowest optical vibration's kinetic energy is 44% Pb, 29% Te and 27% Sn, and the highest one's 100% Te.", "Spin–orbit coupling closes the gap in r²SCAN+rVV10, so these values, which leave it out, may be far off.", "The structure's symmetry forbids piezoelectricity."]}, "run_times": {"this_property": ["r²SCAN+rVV10 finite-difference Γ-point phonons with their ground state, 2 runs (16 atoms): 50 s (4×4×4 k-mesh) and 4.8 min (7×7×7 k-mesh) on 16 vCPUs (AMD EPYC).", "r²SCAN DFPT permittivity and Born charges with their ground state (16 atoms, 4×4×4 k-mesh, 7×7×7 k-mesh for the density and further k-points of its own for the field's response): 75 s on 16 vCPUs (AMD EPYC).", "Together these used 1.8 vCPU-hours."]}}